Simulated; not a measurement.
{"formula": "CaLaMnTiO6", "space_group": "Pc", "property": "band gap", "method": {"name": "HSE06, without phonons or spin–orbit coupling", "program": "dft", "known_error": "In our tests on 44 magnetic insulators of 3d metals, HSE06 missed the measured gap, mostly an edge of absorption, by 0.7 eV on average, and was usually too wide."}, "notes": ["Whether the gap is direct is judged in the zone of the magnetic cell, which is twice as large as the crystal's primitive cell and folds its bands.", "HSE06 can hold up moments and open a false gap in a compound that is really a metal, as many with one d electron or a mixed valence are.", "The remaining notes are on the crystal's structure and ground state.", "r²SCAN+U can choose the wrong magnetic order, or give one to a crystal that really has none."], "structure": {"cell": {"a": 5.531, "b": 5.605, "c": 9.324, "beta": 125.78}, "sites": [["Ca", "2a", 0, 0.2035, 0], ["La", "2a", 0.4842, 0.2826, 0.4992], ["Mn", "2a", 0.7405, 0.2503, 0.2485], ["Ti", "2a", 0.2408, 0.2504, 0.7504], ["O", "2a", 0.0008, 0.4487, 0.7921], ["O", "2a", 0.0701, 0.0304, 0.2863], ["O", "2a", 0.3994, 0.4674, 0.207], ["O", "2a", 0.4787, 0.0432, 0.7113], ["O", "2a", 0.5762, 0.2668, 0.0046], ["O", "2a", 0.9146, 0.2292, 0.4936]], "relaxed_in": "r²SCAN+U (U = 1.7 eV on Mn and 1.4 eV on Ti)", "starting_structure": "a calculated one from the Materials Project"}, "values": {"band_gap_eV": 1.82, "gap_type": "indirect", "least_direct_gap_eV": 2.37, "sizes_of_the_largest_moments_within_atomic_spheres_μB": {"Mn": 3.27}}, "ground_state": {"method": "r²SCAN+U", "program": "dft", "energy_above_hull_meV_per_atom": 26, "band_gap_eV": 0.49, "magnetic_order": "antiferromagnetic"}, "run_times": {"this_property": ["HSE06 single point with band energies (40 atoms, 16 k-points, bands at 1 k-point, spin-polarised): 59 s on 32 vCPUs (AMD EPYC)."]}}